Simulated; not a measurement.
{"formula": "CuAu2F8", "space_group": "P2_1/c", "property": "relaxed structure and formation energy", "method": {"name": "r²SCAN", "program": "our DFT code", "known_error": "On oxides and halides in our tests, it missed measured formation enthalpies by 0.07 eV per atom and volumes by 1% on average. Its competing phases and elements may have used any of our builds. Put on one zero, their energies agreed within 0.13 meV per atom in nine of ten, but about one magnetic run in fifty ended in another state."}, "notes": ["A learned potential took the relaxation's first steps, and DFT finished it. No distortion of lower symmetry was looked for, except any that an order of spins or orbitals brings, so the crystal may be unstable against one.", "The values with spin–orbit coupling rest on a further run, with no atom moved and the spins started along c. All the others leave it out. In our tests on six compounds, our DFT code and VASP differed by 0.01 eV per atom on average in the coupling's effect on the formation energy.", "The hull is built from a list of measured and predicted phases of these elements, in the same method. Most of those were relaxed by a learned potential and then loosely by DFT, which in a few left the potential's cell as it was.", "In our tests the cohesive energies of 22 transition metals missed by 0.4 eV per atom on average, and a compound carries its elements' errors in proportion.", "A label such as F1 counts that element's sites, in the structure's order.", "The formation energy is relative to fcc Cu, fcc Au and F₂ molecules.", "Our list of phases has no other structure of this formula, so none was compared.", "r²SCAN can choose the wrong magnetic order, or give one to a crystal that really has none."], "caution": "Some of these results are doubtful; see the notes after them.", "values": {"formation_energy_eV_per_atom": -1.369, "energy_above_hull_meV_per_atom": 0, "cohesive_energy_eV_per_atom": 2.98, "band_gap_eV": 1.01, "gap_is_direct": false, "least_direct_gap_eV": 1.07, "density_g_per_cm3": 6.69, "volume_Å3_per_atom": 13.75, "magnetic_order": "ferromagnetic", "kind_of_order_is_decided_in_this_method": true, "net_moment_μB_per_formula_unit": 1.0, "formation_energy_with_spin_orbit_eV_per_atom": -1.39, "band_gap_with_spin_orbit_eV": 1.02, "dimensions_of_bonding": 3, "is_polar": false, "nearest_neighbours_Å": {"Au–F": 1.9, "Cu–F": 1.92}, "neighbours": {"Cu": "6 F (2 at 1.92, 2 at 1.93 and 2 at 2.25 Å) [CuF₆ octahedron, uneven bonds, angles 83 to 97°]", "Au": "5 F (4 at 1.90 to 1.98 and 1 at 2.76 Å) [AuF₄ square; 1 more F at 2.94 Å]", "F1": "1 Cu at 1.93 Å and 1 Au at 1.97 Å (Cu–F–Au 126°)", "F2": "2 Au at 1.90 and 2.76 Å (113° apart)", "F3": "1 Au at 1.93 Å and 1 Cu at 2.25 Å (Au–F–Cu 126°)", "F4": "1 Cu at 1.92 Å and 1 Au at 1.98 Å (Cu–F–Au 136°)"}, "shortest_distances_of_other_pairs_Å": {"Cu–Au": 3.48, "Au–Au": 3.92}, "lowest_mixture_of_other_formulas": [{"formula": "CuAuF5", "space_group": "P-1", "share_of_atoms": 0.636, "formation_energy_eV_per_atom": -1.47, "structure_is_from": "the Materials Project"}, {"formula": "AuF3", "space_group": "P6_122", "share_of_atoms": 0.364, "formation_energy_eV_per_atom": -1.152, "structure_is_from": "the Materials Project"}], "energy_above_that_mixture_meV_per_atom": -15}, "structure": {"cell": {"a": 5.31, "b": 10.902, "c": 7.626, "beta": 136.75}, "sites": [["Cu", "2a", 0, 0, 0], ["Au", "4e", 0.2328, 0.1828, 0.7615], ["F", "4e", 0.082, 0.0273, 0.7944], ["F", "4e", 0.0829, 0.726, 0.2478], ["F", "4e", 0.3722, 0.1626, 0.2281], ["F", "4e", 0.4506, 0.5909, 0.7426]], "relaxed_in": "r²SCAN", "before_relaxation": {"source": "a guess, made by putting other elements into another crystal's structure, and relaxing or resizing it with learned potentials", "space_group": "P2_1/c", "cell": {"a": 5.246, "b": 10.885, "c": 7.357, "beta": 134.1}, "sites": [["Cu", "2a", 0, 0, 0], ["Au", "4e", 0.2405, 0.189, 0.7639], ["F", "4e", 0.0835, 0.0305, 0.7852], ["F", "4e", 0.0854, 0.7226, 0.2466], ["F", "4e", 0.3809, 0.1537, 0.2329], ["F", "4e", 0.4269, 0.5983, 0.7283]]}}, "notes_on_the_results": {"notes": ["Through its 6 F, Cu shares corners with 6 Au. Through its 5 F, Au shares corners with 3 Cu and 2 Au (Au–F–Au 113°).", "The band gap is indirect, from the zone-boundary point k = (0.5, 0, −1) to the zone-boundary point k = (0, 0, 0.5). Both edges of the gap belong to the minority spin. The least direct gap within one spin lies at a point near k = (0.06, 0, −0.55). Here k is in the reciprocal axes of the conventional cell.", "Without a U, the gap in r²SCAN of a compound with moments on an open d shell can be several times too narrow."]}, "run_times": {"relaxation_and_ground_state": ["The learned potential PET-MAD, first guess at the structure, which DFT may not use (22 atoms): 14 s on 4 vCPUs (AMD EPYC).", "Our DFT code, r²SCAN single point, 9 runs (22 atoms): from 14 s (18 k-points, spin-polarised, light settings) to 36 s (36 k-points, spin-polarised, light settings) on 4 vCPUs (AMD EPYC), summing to 3.2 min.", "Our DFT code, r²SCAN single point, 10 runs (spin-polarised): from 13 s (44 atoms, 12 k-points, light settings) to 2.0 min (44 atoms, 64 k-points) on 16 vCPUs (AMD EPYC), summing to 6.1 min.", "Our DFT code, r²SCAN relaxation (22 atoms, 64 k-points, spin-polarised, 6 steps): 26 s on 16 vCPUs (AMD EPYC).", "Our DFT code, r²SCAN single point with band energies, 4 runs (22 atoms, spin-polarised): from 12 s (18 k-points, bands at 16 k-points) to 40 s (128 k-points, bands at 45 k-points) on 16 vCPUs (AMD EPYC), summing to 1.9 min.", "Our DFT code, r²SCAN+SOC single point with band energies (22 atoms, 18 k-points, bands at 16 k-points): 2.0 min on 16 vCPUs (AMD EPYC).", "Together these used 3.0 vCPU-hours."]}}